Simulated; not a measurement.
{"formula": "KAsF6", "space_group": "R-3m", "property": "point defect", "of": {"defect": "Nd on K's site"}, "method": {"name": "DD-RSH-CAM supercell at one k-point, with the atoms held where r²SCAN left them after a search in PBEsol, and corrected for its size, with the 4f electrons of Nd held in the core, as many as Nd³⁺ has", "program": "VASP 6.6.1, with our DFT code for the band gap and the permittivities, and pydefect 0.10.1 for the correction", "known_error": "This sort of defect wasn't checked systematically, but donors' levels deeper than 0.1 eV were 0.4 eV from measured ones on average, and anion vacancies' 0.2 eV; any level at which the 4f shell of Nd gains or loses an electron is missing, and so is any charge that needs one."}, "notes": ["Charges from +2 to 0 were calculated, in a supercell of 64 atoms whose images lie 9.8 Å apart. There, at one mean-value k-point, away from Γ, VASP relaxed eleven defect structures with PBEsol, and then, with r²SCAN, the best at each charge that the defect held. A relaxation stops, often at its first step in the second functional, once it is predicted to gain under 4 meV more in the first or 8 meV in the second, and that gain is counted. One that runs out of steps may have up to 50 meV left. The size correction (after Kumagai and Oba) uses a static permittivity of 4.6 to 5.3 by axis.", "VASP then ran DD-RSH-CAM on four of the defect's structures and on the perfect cell, with the atoms held. Those are the states that were stable in r²SCAN or might become so, and the hybrid hasn't tested any other charge. The valence-band top is the perfect cell's highest level, moved by r²SCAN's step from its k-point to the true top, and the gap of 13.2 eV is DD-RSH-CAM's by our DFT code. DD-RSH-CAM's share of exact exchange falls from 100% at short range to 51% at long range, which is the inverse of the crystal's electronic permittivity, and is half way between at 0.3 Å.", "Only the nearest neighbours are listed, so longer bonds may be left out.", "In our tests on seven alkali halides, DD-RSH-CAM's gap was within 0.45 eV of the measured one in five, and 0.8 and 1.3 eV too wide in the two fluorides. So this gap may be too wide, and levels may lie nearer one edge or both than is given.", "The remaining notes are on the crystal's structure and ground state.", "A measured crystal that otherwise matches it is reported with a distortion to a lower symmetry, which the calculated one lacks.", "The gap of a halide in r²SCAN is typically 25 to 35% too narrow, by our tests."], "caution": "Some of these results are doubtful; see the notes after them.", "values": {"host_band_gap_eV": 13.22, "stable_charges": [2, 0], "further_charges_may_be_stable": true, "transition_levels": [{"charges": "+2/0", "above_valence_band_eV": 8.34, "below_conduction_band_eV": 4.88}]}, "structure": {"cell": {"a": 7.376, "c": 7.153}, "sites": [["K", "3a", 0, 0, 0], ["As", "3b", 0, 0, 0.5], ["F", "18h", 0.1104, 0.8896, 0.6424]], "relaxed_in": "r²SCAN", "starting_structure": "a calculated one from the Materials Project"}, "ground_state": {"method": "r²SCAN", "program": "our DFT code", "energy_above_hull_meV_per_atom": 0, "magnetic_order": "none"}, "notes_on_the_results": {"notes": ["As the Fermi level rises through the gap, the defect's charge goes from +2 to 0. (+2/0) lies 8.34 eV above the valence-band top and 4.88 eV below the conduction-band bottom. It takes more than one electron at once (negative U), and there the charge +1 lies 0.88 eV higher. No negative state was found to be stable in the gap.", "Counting from the valence-band top, the study from r²SCAN's energies, in HSE06's gap of 8.0 eV, has (+2/+1) at 3.53 eV; (+1/0) unsettled at 5.55 eV. That puts (+2/+1) 4.43 eV below HSE06's conduction-band bottom. That study's energy at a charge of +1 isn't plain r²SCAN's, whose self-interaction tends to spread a carrier. The trapped electron's energy is taken from its orbital, as calculated in the same structure without that carrier. Not all of that study's levels are settled.", "At a charge of +2, it has 12 F at 2.56 to 2.64 Å, where K had 12 F at 2.85 to 2.92 Å. At a charge of 0, it has 12 F at 2.20 to 2.96 Å, where K had 12 F at 2.85 to 2.92 Å, and lies 0.4 Å off the site.", "At a charge of 0, DD-RSH-CAM leaves a force of 2.4 eV/Å, net of any in the perfect cell, on an atom, so that state might gain up to some tenths of an eV by relaxing. With self-interaction taken out, the study in r²SCAN traps an electron 4.43 eV from the conduction-band bottom, at a charge of +1. Methods can differ by half an eV or more on such a carrier, even on one structure.", "The 4f electrons of Nd are held in the core, so any band edge, level or trapping that they would bring is left out. No run was made at a negative charge, since the search stops where PBEsol shows no level of the defect's own for more electrons, so such a state isn't ruled out.", "Another form of this crystal is 2 meV per atom lower, so this one may be unstable to a distortion that this supercell can't hold."]}, "run_times": {"this_property": ["Our DFT code, r²SCAN DFPT permittivity and Born charges with their ground state (8 atoms, 100 k-points, further k-points of its own for the field's response): 12 s on 4 vCPUs (Intel Xeon).", "Our DFT code, RPA@r²SCAN dielectric matrix at one q-point with its ground state (8 atoms, 2×2×2 k-mesh, 1,008 empty bands, 150 eV screening cutoff): 16 s on 16 vCPUs (Intel Xeon).", "Our DFT code, DD-RSH-CAM single point (8 atoms, 54 k-points): 8 s on 16 vCPUs (AMD EPYC).", "Our DFT code, r²SCAN single point (8 atoms, 100 k-points): 7 s on 4 vCPUs (AMD EPYC).", "Our DFT code, HSE06 single point (8 atoms, 54 k-points): 8 s on 16 vCPUs (AMD EPYC).", "Our DFT code, r²SCAN single point with band energies (8 atoms, 160 k-points, bands at 4 k-points): 10 s on 4 vCPUs (AMD EPYC).", "Our DFT code, r²SCAN DFPT Γ-point phonons, permittivity and Born charges with their ground state (8 atoms, 100 k-points, further k-points of its own for the field's response): 16 s on 16 vCPUs (AMD EPYC).", "pydefect, finite-size charge corrections, 15 runs: 2 to 4 s each on 4 vCPUs (AMD EPYC), summing to 41 s.", "Its runs, timed or not, include those on the perfect crystal, and the semilocal search for the defect's structures."]}}